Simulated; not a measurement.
{"formula": "MnGa2SeS3", "space_group": "P1", "property": "dielectric response", "method": {"name": "r²SCAN finite displacements for the vibrations and the Born charges, by forces and Berry phases, and HSE06 perturbation theory for the electronic permittivity, at 0 K, in its magnetic order", "program": "dft", "known_error": "In our tests of this method on magnetic insulators in which HSE06 gave a value, most of them with a U, the electronic permittivity was typically 5% from the measured one (12 crystals, whose mean errors reached 10%), and the static one typically 7% (15, many measured at room temperature, whose mean errors reached 21%)."}, "notes": ["Perturbation theory here doesn't take r²SCAN with spin, so the electronic permittivity is HSE06's, on the same structure.", "The indices and the reflectance, at normal incidence, hold well below the gap and above the vibrations, and the polarisability is by Clausius and Mossotti's relation. A single permittivity is a mean over directions, and the single index and the reflectance follow from the mean electronic permittivity. The principal indices are listed lowest first, and the birefringence is their spread.", "Tensors have x along a and y in the plane of a and b, and a Born tensor is that of the atom at its site's listed position, with a row for each direction of the field. An element's sites are numbered in the structure's order.", "The listed frequencies are harmonic, at Γ and transverse, with each degenerate set given once. Stability away from Γ wasn't calculated.", "The static permittivity is for a cell that keeps its shape, so it leaves out any part from a piezoelectric strain.", "The remaining notes are on the crystal's structure and ground state.", "r²SCAN can choose the wrong magnetic order, or give one to a crystal that really has none."], "caution": "The crystal's structure or ground state is in some doubt; see the notes after the results.", "values": {"static_permittivity": 8.33, "electronic_permittivity": 5.36, "ionic_permittivity": 2.97, "refractive_index": 2.32, "principal_refractive_indices": [2.305, 2.307, 2.333], "birefringence": 0.029, "reflectance_below_the_gap": 0.157, "electronic_polarisability_Å3_per_formula_unit": 22.5, "static_permittivity_tensor": [[8.11, -0.14, 0.1], [-0.14, 8.12, 0.21], [0.1, 0.21, 8.76]], "electronic_permittivity_tensor": [[5.32, -0.01, -0.02], [-0.01, 5.35, 0.05], [-0.02, 0.05, 5.41]], "born_charges_e": [{"site": "Mn", "mean": 1.93, "tensor": [[2.04, -0.29, 0.02], [0.28, 2.15, -0.01], [0.03, -0.03, 1.6]]}, {"site": "Ga1", "mean": 2.66, "tensor": [[2.41, -0.24, 0], [0.26, 2.45, 0.01], [0.02, 0.06, 3.12]]}, {"site": "Ga2", "mean": 2.69, "tensor": [[2.77, 0.49, -0.01], [-0.55, 2.75, 0.04], [-0.04, 0.07, 2.55]]}, {"site": "Se", "mean": -1.58, "tensor": [[-1.44, 0.39, -0.42], [0.38, -1.73, -0.43], [-0.31, -0.44, -1.57]]}, {"site": "S1", "mean": -1.9, "tensor": [[-1.78, 0.4, 0.41], [0.39, -2.04, 0.55], [0.28, 0.48, -1.88]]}, {"site": "S2", "mean": -1.9, "tensor": [[-1.97, -0.37, 0.5], [-0.38, -1.81, -0.43], [0.56, -0.35, -1.9]]}, {"site": "S3", "mean": -1.9, "tensor": [[-2.03, -0.38, -0.49], [-0.39, -1.76, 0.28], [-0.53, 0.21, -1.92]]}], "infrared_active_frequencies_cm-1": [90, 102, 108, 123, 133, 152, 190, 214, 238, 248, 261, 266, 307, 321, 330, 342, 348, 350], "permittivity_that_each_adds": [0.08, 0.08, 0.03, 0.06, 0.05, 0.37, 0.05, 0.25, 0.23, 0.04, 0.13, 0.18, 0.27, 0.56, 0.3, 0.19, 0.1, 0.01], "other_optical_frequencies_cm-1": [], "highest_polar_longitudinal_frequency_cm-1": 383}, "structure": {"cell": {"a": 5.486, "b": 5.558, "c": 6.459, "alpha": 114.55, "beta": 114.6, "gamma": 90.58}, "sites": [["Mn", "1a", 0, 0, 0], ["Ga", "1a", 0.2323, 0.7448, 0.4866], ["Ga", "1a", 0.4854, 0.5056, 0.9913], ["Se", "1a", 0.6044, 0.1344, 0.7164], ["S", "1a", 0.1189, 0.6152, 0.7336], ["S", "1a", 0.3742, 0.3959, 0.2507], ["S", "1a", 0.8583, 0.8654, 0.2509]], "relaxed_in": "r²SCAN", "starting_structure": "a calculated one from the Open Quantum Materials Database"}, "ground_state": {"method": "r²SCAN", "program": "dft", "energy_above_hull_meV_per_atom": 3, "magnetic_order": "antiferromagnetic"}, "notes_on_the_results": {"notes": ["Of the 2.97 that the ions add to the mean permittivity, 0.56 comes from the vibration at 321 cm⁻¹ (kinetic energy 67% S and 29% Ga), 0.37 from that at 152 cm⁻¹ (50% Ga, 37% S and 10% Se) and 0.30 from that at 330 cm⁻¹ (80% S and 16% Ga). The polar vibrations' mean frequency, weighted by what each adds and taken over inverse squares, is 215 cm⁻¹. That leaves out those under 102 cm⁻¹, which together add only 0.08.", "The lowest optical vibration's kinetic energy is 35% Se, 26% Mn, 19% Ga and 19% S, and the highest one's 89% S.", "For comparison, the crystal was relaxed again and calculated wholly in PBEsol, with a U of 3.9 eV on Mn. Its volume there is 1.4% smaller. Its gap on the k-mesh is then 2.22 eV. That gives a mean electronic permittivity of 6.27 and a static one of 9.22, with the lowest vibration at 86 cm⁻¹. That relaxation, and any run in PBEsol with phonons or Berry phases, count in this record's times, but not in its values.", "The remaining notes are on the crystal's structure and ground state.", "Without a U, the gap in r²SCAN of a compound with moments on an open d shell can be several times too narrow."]}, "run_times": {"this_property": ["r²SCAN finite-difference Γ-point phonons with their ground state (14 atoms, 60 k-points, spin-polarised): 12 min on 16 vCPUs (Intel Xeon).", "r²SCAN single point with Berry-phase polarisation, 43 runs (14 atoms, 90 k-points, spin-polarised): 16 to 34 s each on 16 vCPUs, summing to 18 min.", "HSE06 single point (14 atoms, 18 k-points, spin-polarised): 35 s on 16 vCPUs (AMD EPYC).", "HSE06 DFPT permittivity and Born charges with their ground state (14 atoms, 18 k-points, further k-points of its own for the field's response, spin-polarised): 10 min on 32 vCPUs (AMD EPYC).", "PBEsol+U single point (14 atoms, 32 k-points, spin-polarised): 17 s on 4 vCPUs (AMD EPYC).", "PBEsol+U single point (14 atoms, 140 k-points, spin-polarised): 20 s on 16 vCPUs (AMD EPYC).", "PBEsol+U relaxation (14 atoms, 32 k-points, spin-polarised, 6 steps): 18 s on 16 vCPUs (AMD EPYC).", "PBEsol+U single point with band energies, 2 runs (14 atoms, 140 k-points, spin-polarised): 20 s (bands at 14 k-points) and 34 s (bands at 100 k-points) on 16 vCPUs (AMD EPYC).", "PBEsol+U DFPT Γ-point phonons, permittivity and Born charges with their ground state (14 atoms, 60 k-points, further k-points of its own for the field's response, spin-polarised): 2.2 min on 16 vCPUs (AMD EPYC).", "Together these used 15 vCPU-hours."]}}